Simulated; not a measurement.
{"property": "adsorption energy", "adsorbate": "GaMe3", "adsorbate_name": "trimethylgallium", "adsorbate_formula": "C3H9Ga", "surface": "bare Ta(110)", "series": ["Adsorption of the compounds MMe3 on bare Ta(110), changing the central atom M", "Adsorption of GaMe3 on the close-packed faces of bare metals, changing the metal"], "definition": "The energy of the slab with one adsorbate, less those of the relaxed clean slab and the free adsorbate, so that a negative one means binding. It has no zero-point, thermal or spin–orbit term.", "method": "Plane-wave PAW DFT, with a dipole correction and Gaussian smearing of 0.2 eV, extrapolated to none. r²SCAN+rVV10 relaxed the slabs at a cutoff of 570 eV with a shifted 3×3 mesh. rev-vdW-DF2 and vdW-DF2 each relaxed the lowest structure and its references again, with no search of its own (so a looser form may be lower in it) and with the slab scaled to its own lattice, at 510 eV (570 for vdW-DF2). The free adsorbate is in a box, at Γ with 0.01 eV of smearing, relaxed from a conformer that the learned potential OrbMol chose. The DFT code's cutoffs are the middle of a smooth edge, and its single points have its search for lower electronic states. The slab's runs have no spin.", "slab": "The slab was cut from the bulk crystal, with 4 atomic layers. The lowest 2 are held at the bulk's places. Its cell has 64 Ta, and one adsorbate on one side, which is 0.81 per nm².", "search": "The learned potential PET-MAD with D3 and another learned potential proposed poses from 240 starts and 48 further moves. DFT took a few steps in 10 trials, and went on to relax 3. The search was for the whole molecule, and didn't look for its reactions, whose products may lie much lower. Starts were put in contact, so a barrier may lie between the gas and a structure here.", "known_errors": "Against 16 measured energies of NH₃ and small organic molecules on Cu, Ag, Au and Pt, r²SCAN+rVV10 failed our check. It missed them by 0.22 eV on average (31% of their mean), always binding too strongly, and changes between like cases by 0.22 eV (42%). The other methods' errors in the energies were 11% in rev-vdW-DF2, 34% in vdW-DF2 and 55% in RPBE (4 cases). None of those adsorbates had Ga. Against the RPA on its own structures, on Cu, Ru, Mo and TiN, r²SCAN+rVV10 bound molecules more strongly by 0.42 eV on average (44%, in 38 cases), and atoms and radicals by 0.45 eV (12%, in 17). rev-vdW-DF2 did so by 21% and 13%. In 70 random cases, two searches that were at least as thorough as this one differed by over 0.05 eV in five (by up to 1.2 eV, or about 50%), and in a sixth only one of them found a minimum with the molecule whole. So a lower structure is missed in a few per cent or more. In 25 cases, 1.3 to 2 times the area moved the energy by 0.02 eV on average (1%), and 0.19 at most. On ten metallic faces two more held layers moved CO's and O's energies by 0.06 eV on average (2%), and by 0.13 at most.", "adsorption_energy_eV": {"r²SCAN+rVV10": -2.16, "rev-vdW-DF2": -1.71, "vdW-DF2": null}, "why_null": {"vdW-DF2": "It didn't keep this form in that functional. It is split into C2H6Ga (bonded to the surface's Ta) and CH3 (bonded to the surface's Ta). Within the adsorbate 1 Ga–C bond opened."}, "agreement": "The 2 functionals agree on the sign. They span 0.45 eV, or 21% of r²SCAN+rVV10's value.", "lower_product_from_another_start": {"about": "So in r²SCAN+rVV10 the whole adsorbate is at best metastable. The barrier to this wasn't calculated and may be high, and other products may lie lower.", "binding": "It is split into CH3Ga (bonded to the surface's Ta) and 2 × CH3 (bonded to the surface's Ta). Within the adsorbate 2 Ga–C bonds opened.", "energy_from_the_same_zero_eV": {"r²SCAN+rVV10": -4.06, "rev-vdW-DF2": -3.41, "vdW-DF2": -2.17}}, "log10_of_the_desorption_rate_per_s": {"about": "Only an estimate, which takes the binding energy for the barrier. Its prefactor of 1e16 per second is assumed, and could be off by two or three powers of ten. Each 0.1 eV of error in the energy is about another, and r²SCAN+rVV10 mostly binds too strongly, so the true rate is probably higher, and may lie outside the range. A reaction may come first.", "150 °C": {"r²SCAN+rVV10": -10, "range_over_the_functionals": [-10, -4]}, "300 °C": {"r²SCAN+rVV10": -3, "range_over_the_functionals": [-3, 1]}}, "in_r²SCAN+rVV10": {"geometry": {"about": "A bond here is a distance within 0.4 Å of the sum of two covalent radii, or 0.3 Å with H.", "binding": "Its Ga is bonded to 3 Ta of the surface; 2 of its C are each bonded to 1 Ta of the surface; 2 of its H are each bonded to 1 Ta of the surface.", "bonds_to_the_surface": {"adsorbate Ga (which had bonds to 3 C) to surface Ta": {"ang": [2.75, 2.78, 2.79], "bond_index_ICOBI": [0.28, 0.27, 0.38]}, "adsorbate C (which had bonds to 1 Ga and 3 H) to surface Ta": {"ang": [2.35, 2.35], "bond_index_ICOBI": [0.41, 0.41]}, "adsorbate H (which had bonds to 1 C) to surface Ta": {"ang": [2.11, 2.12], "bond_index_ICOBI": [0.08, 0.08]}}, "height_of_its_lowest_Ga_over_the_outermost_Ta_ang": 2.28, "its_most_changed_bonds_free_and_adsorbed_ang": {"Ga–C": [[1.96, 2.163], [1.96, 2.159], [1.96, 1.964]], "C–H": [[1.093, 1.142], [1.094, 1.136], [1.093, 1.09], [1.09, 1.092]]}, "angles_free_and_adsorbed_deg": {"at its bonded Ga": [[119.9, 120.0, 120.1], [99.0, 102.3, 103.0]]}, "largest_move_in_the_slab_but_for_H_ang": {"Ta": 0.32}, "shortest_distance_to_its_periodic_images_ang": 6.53}, "parts_of_the_energy_eV": {"straining_the_slab": 0.57, "straining_the_adsorbate": 2.08, "joining_the_two_in_those_shapes": -4.81}, "rVV10's_term_within_the_whole_eV": -0.5, "bader_charges_e": {"net_on_the_adsorbate's_atoms": -0.81, "at_its_closest_bonds_before_and_after": {"adsorbate Ga (which had bonds to 3 C)": [1.31, 0.62], "adsorbate C (which had bonds to 1 Ga and 3 H)": [-0.41, -0.55], "adsorbate H (which had bonds to 1 C)": [-0.01, -0.06], "surface Ta": [-0.13, 0.32]}}, "dipole_of_the_free_adsorbate_debye": 0.0, "work_function_clean_and_covered_eV": [4.98, 4.34], "d_band_centre_of_the_clean_site_from_the_fermi_level_eV": {"Ta": 1.24}, "structure": {"about": "In Å, from the slab's nearest atom, with z along the outward normal.", "cell_ang": [[11.41, 0.0, 0.0], [-3.803, 10.757, 0.0], [0.0, 0.0, 28.0]], "adsorbate": ["Ga -1.46 1.22 2.03", "C 0.13 -0.23 2.34", "H 0.79 0.38 2.96", "H 0.85 -0.86 1.73", "H -0.38 -0.96 2.97", "C -3.16 -0.07 2.38", "H -4.04 -0.46 1.79", "H -3.63 0.63 3.08", "H -2.80 -0.94 2.93", "C -1.37 2.29 3.67", "H -1.35 1.64 4.55", "H -0.46 2.90 3.67", "H -2.23 2.95 3.73"], "nearest_atoms_of_the_slab": ["Ta 0.00 0.00 0.00", "Ta -2.90 -0.02 0.05", "Ta -5.75 -0.02 -0.30", "Ta 0.97 -2.77 -0.28", "Ta -0.96 2.68 -0.30", "Ta 2.87 -0.04 -0.28", "Ta -4.79 -2.74 -0.31", "Ta -3.83 2.67 -0.27", "Ta -1.95 -2.69 -0.33", "Ta 3.81 -2.76 -0.26"]}}, "as_the_other_functionals_relaxed_it": {"rev-vdW-DF2": {"lattice_longer_by_percent": 0.2, "bond_from_its_Ga_to_Ta_ang": 2.76}}, "orbital_levels_from_the_vacuum_eV": {"about": "An empty level within 1.2 eV of the vacuum is left out.", "r²SCAN+rVV10": {"free_adsorbate": {"highest_filled": -6.41}}}, "runs_below": "They are those on the slab with its adsorbate, and any that ran out of memory. The references' had like inputs, and are left out with their warnings. The first steps were stopped after six on purpose, which the DFT code can call a failure.", "run_times": ["relaxations with a learned potential, and not DFT (77 atoms): 23 s on one shared H100.", "search for poses with the learned potential PET-MAD-S 1.6.0 and D3 (77 atoms): 679 s on 16 vCPUs (AMD EPYC).", "run in the DFT code that needed more memory, 15 runs: 130 to 841 s each on 8 vCPUs (AMD EPYC).", "r²SCAN+rVV10 first steps from several poses in the DFT code, 3 runs (77 atoms): 1,392 to 2,875 s each on 16 vCPUs (AMD EPYC).", "r²SCAN+rVV10 relaxation, 3 runs (77 atoms): 690 to 2,385 s each on 16 vCPUs (AMD EPYC).", "r²SCAN+rVV10 single point, 2 runs (77 atoms): 514 to 1,038 s each on 16 vCPUs (AMD EPYC).", "rev-vdW-DF2 relaxation, 2 runs (77 atoms): 529 to 697 s each on 16 vCPUs (AMD EPYC, Intel Xeon).", "rev-vdW-DF2 single point, 2 runs (77 atoms): 170 to 209 s each on 16 vCPUs (AMD EPYC, Intel Xeon).", "vdW-DF2 relaxation, 2 runs (77 atoms): 1,046 to 2,584 s each on 16 vCPUs (AMD EPYC).", "vdW-DF2 single point, 2 runs (77 atoms): 183 to 276 s each on 16 vCPUs (AMD EPYC)."]}